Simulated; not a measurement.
{"formula": "TaVCrRu", "space_group": "F-43m", "property": "plasma frequency and Fermi velocity", "method": {"name": "r²SCAN", "program": "The DFT code and BoltzTraP2 26.3.1", "known_error": "In our tests on 28 metals, its plasma frequencies missed the measured ones by 13% in the median and were mostly too high, most of all in the magnets Fe and FeSn, at 1.7 and 2.6 times the measured."}, "notes": ["BoltzTraP2 interpolated the bands from 752 irreducible k-points. The sums over the Fermi surface are at 300 K, without spin–orbit coupling. The plasma frequency is Drude's, unscreened. All electrons are taken to have one mean free path λ, which isn't calculated. Correlations that make electrons heavier are left out.", "The remaining notes are on the crystal's structure and ground state.", "r²SCAN puts the magnetic metals Cr, Fe and Co too low in energy beside many of their compounds, so one that has been made can seem unstable, most of all where that element is among its competing phases."], "structure": {"cell": {"a": 6.075}, "sites": [["Ta", "4a", 0, 0, 0], ["V", "4b", 0.5, 0.5, 0.5], ["Cr", "4c", 0.25, 0.25, 0.25], ["Ru", "4d", 0.75, 0.75, 0.75]], "relaxed_in": "r²SCAN", "starting_structure": "a calculated one from the Alexandria database"}, "values": {"plasma_frequency_eV": 3.38, "rms_fermi_velocity_1e5_m_per_s": 4.28, "resistivity_times_mean_free_path_1e-16_ohm_m2": 20.4}, "ground_state": {"method": "r²SCAN", "program": "dft", "energy_above_hull_meV_per_atom": 82, "magnetic_order": "none"}, "notes_on_the_results": {"notes": ["On their own k-mesh, these sums have 0.33 states per eV and atom at the Fermi level."]}, "run_times": {"this_property": ["r²SCAN single point with band energies, 7 runs (4 atoms, 9×9×9 k-mesh): from 7 s (bands at 56 k-points) to 29 s (bands at 752 k-points) on 4 vCPUs (Intel Xeon), summing to 2.0 min.", "BoltzTraP2, band interpolation and Boltzmann transport, 4 runs (4 atoms, 4 bands): from 5 s (120 irreducible k-points) to 11 s (752 irreducible k-points) on 4 vCPUs (AMD EPYC), summing to 28 s.", "Together these used 10 vCPU-minutes."]}}